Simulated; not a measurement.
{"formula": "Bi4Ge3O12", "space_group": "I-43d", "property": "orbital make-up of the electronic states", "method": {"name": "r²SCAN, with Löwdin's projections of the states", "program": "our DFT code", "known_error": "In our tests on 61 crystals, our DFT code and VASP agreed within 0.05 eV on a centre and 1 point on a share nine times in ten, but another choice of orbitals often changes a share by 10 to 60% of itself, and typically moves a centre by 0.1 eV, or by 0.3 for an early metal's d and 0.7 for a metal's p."}, "notes": ["Our DFT code projects the states on free atoms' orbitals, made orthogonal by Löwdin's method, and our own script averages over energy, so counts and shares are approximate.", "A shell's centre is the mean energy of the middle 80% of its filled states, over all its element's atoms, and its marks are the means around their 10% and 90% points. Its count includes its share of the bonds, so a formally empty shell has one too.", "What a shell has below the lowest energy that is counted, as in the 2s bands of N, O and F, is left out, so its count can be short.", "Energies are from the valence-band top, and states are counted down to −12 eV, or −17 for Bi 6s and Ge 4s. A shell may have gaps between its marks, so its centre is a mean and needn't be a level. Weight in a distant band can pull a mark far out, and the centre too.", "The shares of the highest filled and the lowest empty state are means over any states that are degenerate with them. Those within 0.3 eV can differ, since a flatter band nearby can outweigh that state.", "The rest of the states lies in shells that aren't named, such as most elements' outer s, or in no orbital, as between the atoms.", "These states are calculated without spin–orbit coupling, which would split Bi 6p.", "The remaining notes are on the crystal's structure and ground state.", "With spin–orbit coupling a gap in r²SCAN is usually too narrow, so it needn't be nearer the real one than the gap without."], "caution": "The crystal's structure or ground state is in some doubt; see the notes after the results.", "structure": {"cell": {"a": 10.543}, "sites": [["Bi", "16c", 0.0865, 0.0865, 0.0865], ["Ge", "12a", 0.375, 0, 0.25], ["O", "48e", 0.0383, 0.1238, 0.6804]], "relaxed_in": "r²SCAN", "starting_structure": "a measured one from the Crystallography Open Database"}, "values": {"filled_shells": {"Bi 6s": {"electrons_per_atom": 1.7, "centre_eV": -7.78, "lower_mark_eV": -9.7, "upper_mark_eV": -0.7}, "Bi 6p": {"electrons_per_atom": 1.3, "centre_eV": -3.47, "lower_mark_eV": -5.4, "upper_mark_eV": -1.1}, "Ge 4s": {"electrons_per_atom": 0.5, "centre_eV": -6.97, "lower_mark_eV": -9.5, "upper_mark_eV": -5.1}, "Ge 4p": {"electrons_per_atom": 1.0, "centre_eV": -3.98, "lower_mark_eV": -5.8, "upper_mark_eV": -2.2}, "O 2p": {"electrons_per_atom": 5.0, "centre_eV": -2.41, "lower_mark_eV": -5.9, "upper_mark_eV": -0.7}}, "shares_within_0.3_eV_of_the_valence_band_top_percent": {"O 2p": 74, "Bi 6s": 14, "Bi 6p": 9, "Ge 4p": 1, "the rest": 2}, "shares_within_0.3_eV_of_the_conduction_band_bottom_percent": {"Bi 6p": 56, "O 2p": 12, "Ge 4s": 10, "Ge 4p": 3, "Bi 6s": 1, "the rest": 18}, "shares_of_the_highest_filled_state_percent": {"O 2p": 72, "Bi 6s": 15, "Bi 6p": 11, "the rest": 1}, "shares_of_the_lowest_empty_state_percent": {"Bi 6p": 57, "Ge 4s": 12, "O 2p": 8, "Ge 4p": 3, "Bi 6s": 1, "the rest": 18}}, "ground_state": {"method": "r²SCAN", "program": "our DFT code", "energy_above_hull_meV_per_atom": 0, "magnetic_order": "none"}, "notes_on_the_results": {"notes": ["The remaining notes are on the crystal's structure and ground state.", "The ground state's band edges weren't searched for again with spin–orbit coupling, so its gap with that may be too wide.", "Without spin–orbit coupling, a wide gap in r²SCAN of an oxide of Bi is typically within about 10% of the measured edge of absorption."]}, "run_times": {"this_property": ["Our DFT code, r²SCAN single point with density of states (38 atoms, 4×4×4 k-mesh, 8×8×8 k-mesh for the density of states): 79 s on 16 vCPUs (AMD EPYC)."]}}